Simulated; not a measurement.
{"formula": "Sc2IrCuGa4", "space_group": "Amm2", "property": "optical response and colour of a metal", "method": {"name": "r²SCAN", "program": "dft", "known_error": "In our tests on 21 metals, its reflectance near 633 nm missed the measured one by 4 percentage points in the median, but by 19 to 28 in copper, TiN and AuAl₂, and in an earlier test by 38 in VN."}, "notes": ["The spectrum is that of independent particles, without local fields or spin–orbit coupling. The free electrons' damping isn't calculated, but taken as 0.1 eV. The transitions between bands are smeared by 0.1 eV, and their lifetimes, which would smooth peaks and dips, are left out.", "A reflectance is a flat surface's at normal incidence, and the colour is that of its mirror reflection in daylight. They and ε are means over polarisations. The film is free-standing and has that mean ε, and the sunlight is AM1.5G. The sphere is far smaller than the wavelength, and a value for a range is a mean over photon energy.", "The lowest plasmon is taken as the first energy at which ε₁ rises through zero with an ε₂ under 2, or under 5 if that zero is sharp. The strongest peak of energy loss can lie far higher. Over 8 eV ε₁ often grazes zero, so the plasmon can be many eV wide, and another zero could have counted. Its energy hasn't been tested against measurement."], "values": {"unscreened_plasma_energy_of_free_electrons_eV": 3.81, "least_unscreened_plasma_energy_over_polarisations_eV": 2.9, "polarisation_of_plasmon_and_onset": "along b", "lowest_plasmon_eV": 14.92, "interband_onset_eV": null, "reflectance_percent": {"450 nm": 47, "550 nm": 51, "633 nm": 55, "650 nm": 54}, "permittivity_at_633_nm": {"ε1": 2.0, "ε2": 23}, "interband_ε2": {"0.5 eV": 39, "0.75 eV": 30, "1 eV": 24, "1.25 eV": 27, "1.5 eV": 27, "2 eV": 22, "3 eV": 16, "5 eV": 9.6}, "colour_CIELAB": {"L*": 77, "a*": 2, "b*": 5, "C*": 5}, "sunlight_absorbed_by_an_opaque_piece_percent": 45, "daylight_through_a_10_nm_film_percent": 24, "width_of_hyperbolic_range_eV": 0.0, "absorption_of_a_small_sphere_in_water_um2_per_um3": {"400 to 700 nm": 14, "700 to 1350 nm": 5.2}, "mean_interband_ε2_from_800_to_2500_nm": 28}, "structure": {"cell": {"a": 6.508, "b": 4.119, "c": 9.703}, "sites": [["Sc", "2a", 0, 0, 0], ["Sc", "2b", 0.5, 0, 0.161], ["Ir", "2a", 0, 0, 0.2865], ["Cu", "2b", 0.5, 0, 0.8765], ["Ga", "4c", 0.205, 0, 0.7125], ["Ga", "4c", 0.3057, 0, 0.4494]], "relaxed_in": "r²SCAN", "starting_structure": "a calculated one from the Open Quantum Materials Database"}, "ground_state": {"method": "r²SCAN", "program": "dft", "energy_above_hull_meV_per_atom": 2, "magnetic_order": "none"}, "notes_on_the_results": {"notes": ["The free electrons' plasma energy is 3.81 eV (2.9 along a, 4.9 along b and 3.4 along c). The plasmon is given for light polarised along b, where the crystal conducts best. That polarisation's ε₁ first rises through zero at 1.31 eV, but with an ε₂ of 18 that is too damped to count as a plasmon. The lowest zero that is sharp, or has little loss, is the plasmon at 14.92 eV.", "For light polarised along b, the ε₂ of the transitions between bands is already over 1 at 0.3 eV, the lowest energy that is looked at, so no onset is given. A clear window, in which it stays under 1 just above the plasmon, is looked for only where the plasmon lies under 5 eV.", "At 633 nm, by axis, ε is 4.7 + 28i along a, −0.64 + 20i along b and 1.8 + 21i along c. Depending on the polarisation, it reflects 57% along a, 54% along b and 53% along c, a contrast of 4 points.", "The absorption of a small sphere of it in water has no strong, clear peak between 0.5 and 5 eV, but rises to 54 μm² per μm³ by 5 eV. The sphere's plasmon needs ε₁ near −3.5 and a small ε₂.", "From 2.89 eV to 4.18 eV, ε₁ is negative for one polarisation and positive for another, and that is the widest of several such stretches. But to count as hyperbolic it has to be larger in size than ε₂ in both, and no such range is 0.05 eV wide. Within that stretch it comes nearest at 3.52 eV, where ε is −3.8 + 14i along a, 4.0 + 14i along b and −0.02 + 14i along c."]}, "run_times": {"this_property": ["r²SCAN single point with independent-particle optics (8 atoms, 540 k-points, 55 empty bands, k·p interpolation between the k-points): 32 min on 4 vCPUs (AMD EPYC)."]}}